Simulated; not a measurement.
{"formula": "Fe5CoRh2", "space_group": "I4/mmm", "property": "magnetic moments under pressure", "method": {"name": "r²SCAN, from cells of slightly less and more volume with the shape and atoms relaxed, at 0 K", "program": "dft", "known_error": "In our tests of r²SCAN on three strongly magnetic metals, the net moment's fall with pressure was within 12% of the measured one in two of them, but three times too small in YFe₂, and in 29 crystals whose d ln m/d ln V was 1 or more, another meta-GGA found no magnetic order in half, and typically differed by a factor of two in the rest."}, "notes": ["The remaining notes are on the crystal's structure and ground state.", "r²SCAN puts the magnetic metals Cr, Fe and Co too low in energy beside many of their compounds, so one that has been made can seem unstable, most of all where that element is among its competing phases.", "r²SCAN can give a metal moments that are too large, or that the real one lacks, and can choose the wrong order."], "caution": "The crystal's structure or ground state is in some doubt; see the notes after the results.", "values": {"log_moment_slope_with_log_volume": 0.32, "hydrostatic_bulk_modulus_GPa": 206}, "structure": {"cell": {"a": 4.124, "c": 11.74}, "sites": [["Fe", "2a", 0, 0, 0], ["Fe", "8g", 0, 0.5, 0.1186], ["Co", "2b", 0, 0, 0.5], ["Rh", "4e", 0, 0, 0.2507]], "relaxed_in": "r²SCAN", "starting_structure": "a calculated one from the Alexandria database"}, "ground_state": {"method": "r²SCAN", "program": "dft", "energy_above_hull_meV_per_atom": 2, "magnetic_order": "ferromagnetic"}, "notes_on_the_results": {"notes": ["With 2% less and more volume (steps of 0.02 in ln V), and the shape and atoms relaxed, in the same magnetic order, the pressure changes by +4.30 and −3.92 GPa, which is a bulk modulus of 206 GPa. Each 1% of volume changes a by 0.33% and c by 0.34%.", "The integral of the spin density's size, which is 2.56 μB per atom, changes by −0.66% when squeezed and by +0.63% when stretched, so d ln m/d ln V is 0.32. The net moment changes by −0.072 and +0.066 μB per formula unit.", "The remaining notes are on the crystal's structure and ground state.", "The ground state leaves out spin–orbit coupling, which is strong on Rh, and can change or remove the moments, and with them the order and any gap."]}, "run_times": {"this_property": ["r²SCAN relaxation in a fixed cell, 5 runs (8 atoms, 864 k-points, spin-polarised): from 8 s (1 step) to 20 s (3 steps) on 16 vCPUs (AMD EPYC), summing to 74 s."]}}